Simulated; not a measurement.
{"formula": "Li2TlNbS4", "space_group": "I-42m", "property": "electric field gradients and quadrupole couplings", "method": {"name": "r²SCAN", "program": "dft", "known_error": "In our tests on 74 crystals, 83 quadrupole couplings of various elements lay typically 10% from the measured ones, and within 25% four times in five, though small ones can be far off."}, "notes": ["The gradients are for atoms at rest. Vzz is the tensor's principal value of largest size. A coupling is the size of eQVzz/h, for the isotope's tabulated quadrupole moment Q (Stone, IAEA, INDC(NDS)-0833, 2021).", "Spin–orbit coupling is left out, which can move the gradients at and beside Tl. In our tests it moved some heavy elements' by next to nothing, and Bi's in Bi₂Se₃ by over half.", "We haven't compared a gradient at Tl with measurement, so the known error doesn't cover it.", "The remaining notes are on the crystal's structure and ground state.", "The gap in r²SCAN is typically 20 to 30% too narrow, by our tests."], "caution": "Some of these results are doubtful; see the notes after them.", "structure": {"cell": {"a": 6.698, "c": 8.506}, "sites": [["Li", "4d", 0, 0.5, 0.25], ["Tl", "2a", 0, 0, 0], ["Nb", "2b", 0, 0, 0.5], ["S", "8i", 0.1956, 0.1956, 0.3429]], "relaxed_in": "r²SCAN", "starting_structure": "a calculated one from the Alexandria database"}, "values": {"sites": {"Li": {"Vzz_1e21_V_per_m2": 0.153, "asymmetry": 0.0, "isotope": "7Li", "quadrupole_coupling_size_MHz": 0.148, "highest_NQR_line_MHz": 0.074}, "Tl": {"Vzz_1e21_V_per_m2": 4.26, "asymmetry": 0.0}, "Nb": {"Vzz_1e21_V_per_m2": -3.2, "asymmetry": 0.0, "Vzz_axis": "along c", "isotope": "93Nb", "quadrupole_coupling_size_MHz": 24.7, "highest_NQR_line_MHz": 4.12}, "S": {"Vzz_1e21_V_per_m2": -0.59, "asymmetry": 0.95, "isotope": "33S", "quadrupole_coupling_size_MHz": 0.989, "highest_NQR_line_MHz": 0.564}}}, "ground_state": {"method": "r²SCAN", "program": "dft", "energy_above_hull_meV_per_atom": 31, "magnetic_order": "none"}, "notes_on_the_results": {"notes": ["By Löwdin's projections, Nb's d orbitals hold 3.77 electrons, and dxy + dx²−y² − (dxz + dyz)/2 − dz² is −0.08, with z along the axis of Vzz. These counts move charge from anions to cations, so they compare only between sites with like neighbours, and to about 0.03 electron. A positive imbalance makes Vzz more positive, but uneven p orbitals, which aren't counted, often outweigh it.", "Where the asymmetry is near 1, Vzz's sign and axis say little."]}, "run_times": {"this_property": ["r²SCAN single point with electric field gradients (8 atoms, 192 k-points): 12 s on 4 vCPUs (Intel Xeon).", "r²SCAN single point (8 atoms, 192 k-points): 15 s on 4 vCPUs (Intel Xeon).", "Together these used 1.8 vCPU-minutes."]}}